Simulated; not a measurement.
{"formula": "AgNbS4", "space_group": "P1", "property": "Bader charges", "method": {"name": "r²SCAN, with Bader's analysis of the density", "program": "our DFT code", "known_error": "In our tests on over 100 crystals, our DFT code's and VASP's mean charges of an element differed by 0.01 e in the median, and by about 0.3 e at most, in perchlorates, where our DFT code's match a calculation with all the electrons."}, "notes": ["Sites are numbered by element in the order of the structure's list, and are given only where an element's atoms differ by 0.05 e or more.", "A Bader charge is not an oxidation state: in a salt it's usually smaller, and in an alloy it also counts how the atoms share the space.", "Our own script averages the atoms' charges, and gives any maximum of the density on a bond between two like atoms of a non-metal or metalloid to those atoms.", "The remaining notes are on the crystal's structure and ground state.", "r²SCAN puts Cu's and Ag's filled d levels too high, so such a compound's gap is typically 0.6 to 1.1 eV too narrow, and can close."], "caution": "The crystal's structure or ground state is in some doubt; see the notes after the results.", "values": {"mean_charges_e": {"Ag": 0.46, "Nb": 1.73, "S": -0.55}, "charges_of_unlike_sites_e": {"S1": -0.87, "S2": -0.84, "S3": -0.42, "S4": -0.44, "S5": -0.45, "S6": -0.43, "S7": -0.47, "S8": -0.46}, "mean_basin_volumes_Å3": {"Ag": 23.3, "Nb": 12.3, "S": 25.1}}, "structure": {"cell": {"a": 6.324, "b": 7.173, "c": 7.199, "alpha": 118.23, "beta": 96.92, "gamma": 97.14}, "sites": [["Ag", "1a", 0, 0, 0], ["Ag", "1a", 0.0369, 0.4321, 0.5936], ["Nb", "1a", 0.1982, 0.7359, 0.3118], ["Nb", "1a", 0.7445, 0.7332, 0.3103], ["S", "1a", 0.0212, 0.0507, 0.3675], ["S", "1a", 0.0181, 0.787, 0.625], ["S", "1a", 0.3988, 0.5151, 0.0171], ["S", "1a", 0.4566, 0.8335, 0.1013], ["S", "1a", 0.4838, 0.63, 0.5108], ["S", "1a", 0.5439, 0.9539, 0.6115], ["S", "1a", 0.9048, 0.3979, 0.1443], ["S", "1a", 0.9015, 0.5619, 0.9726]], "relaxed_in": "r²SCAN", "starting_structure": "a calculated one from the Alexandria database"}, "ground_state": {"method": "r²SCAN", "program": "our DFT code", "energy_above_hull_meV_per_atom": 71, "magnetic_order": "none"}, "notes_on_the_results": {"notes": ["The basins leave out 3% of the cell, where the density is under 0.001 electrons per bohr³.", "The remaining notes are on the crystal's structure and ground state.", "The crystal's relaxation moved far from the starting structure."]}, "run_times": {"this_property": ["Our DFT code, r²SCAN single point with Bader charges (12 atoms, 150 k-points): 17 s on 16 vCPUs (AMD EPYC)."]}}